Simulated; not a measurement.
{"formula": "MgCr2SnSe6", "space_group": "R3", "property": "band gap", "method": {"name": "HSE06, without phonons or spin–orbit coupling, but for the values that name the coupling", "program": "dft", "known_error": "In our tests on 44 magnetic insulators of 3d metals, HSE06 missed the measured gap, mostly an edge of absorption, by 0.7 eV on average, and was usually too wide."}, "notes": ["The least direct gap is taken within one spin.", "HSE06's band edges were sought on its k-mesh, at points where the ground state's bands lie at or near their edges, and where its own levels pointed to a narrower gap. So a place that symmetry doesn't fix is usually taken from those bands, and is only rough.", "HSE06 can open a false gap in a magnetic chalcogenide, pnictide or intermetallic compound of V, Cr, Fe, Co or Ni that is really a metal, or make a real gap far too wide: in one of our tests three times the measured one.", "That is with the moments along c, and is only an estimate, since a magnet's band edges may be other states in the two methods.", "Coordinates of k are in the reciprocal axes of the conventional cell.", "The remaining notes are on the crystal's structure and ground state.", "r²SCAN can choose the wrong magnetic order, or give one to a crystal that really has none."], "values": {"band_gap_eV": 0.94, "gap_type": "indirect", "valence_top_at": "Γ", "conduction_bottom_at": "zone-boundary point k = (0, 0.5, 1)", "least_direct_gap_eV": 1.28, "least_direct_gap_at": "near k = (0.01, 0.49, 0.85)", "band_gap_with_spin_orbit_eV": 0.83}, "structure": {"cell": {"a": 6.59, "c": 17.684}, "sites": [["Mg", "3a", 0, 0, 0], ["Cr", "3a", 0, 0, 0.2018], ["Cr", "3a", 0, 0, 0.7013], ["Sn", "3a", 0, 0, 0.5048], ["Se", "9b", 0.0403, 0.3481, 0.2746], ["Se", "9b", 0.0426, 0.6879, 0.7731]], "relaxed_in": "r²SCAN", "starting_structure": "a calculated one from the Alexandria database"}, "ground_state": {"method": "r²SCAN", "program": "dft", "energy_above_hull_meV_per_atom": 82, "band_gap_eV": 0.6, "band_gap_with_spin_orbit_eV": 0.49, "magnetic_order": "ferromagnetic"}, "notes_on_the_results": {"notes": ["Both edges belong to the majority spin.", "The gap with spin–orbit coupling is HSE06's, less the 0.11 eV that the coupling takes from the gap in r²SCAN on this structure."]}, "run_times": {"this_property": ["HSE06 single point with band energies, 2 runs (10 atoms, 50 k-points, bands at 6 k-points, spin-polarised): 77 to 82 s each on 16 vCPUs (AMD EPYC).", "PBEsol+U single point, 6 runs (10 atoms, 16 k-points, spin-polarised): 5 to 11 s each on 4 vCPUs (AMD EPYC), summing to 50 s.", "PBEsol+U search for the lowest filling of the orbitals (10 atoms, 16 k-points, spin-polarised, light settings): 1.7 min on 4 vCPUs (AMD EPYC).", "Together these used 52 vCPU-minutes."]}}